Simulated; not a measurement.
{"title": "Li dissolved in Zr", "series": ["Guests in Zr, between the sites", "Guests in Zr, on the host's site", "Li in elemental metals, between the sites", "Li in elemental metals, on the host's site"], "method": "Plane-wave PAW DFT in our DFT code, in a neutral periodic cell of the ideal crystal, of fixed size, at 0 K, with no zero-point energy or spin–orbit coupling. The learned potential PET-MAD-S 1.6 proposed starting structures, and gives none of the values. r²SCAN relaxed them with quicker settings: a 2×2×2 k-mesh, a smearing of 0.2 eV, coarser grids, larger cores for a host's late metals, and plane waves that fade out around 390 eV. r²SCAN's energies are single points at those structures, on a 5×5×4 mesh (interpolated from a coarser one) with that cutoff at 390 eV and a search for lower electronic and magnetic states, and are extrapolated from a smearing of 0.1 eV to none. PBEsol, RPBE and optB86b-vdW gave single points on the coarse mesh, with spin only where r²SCAN has moments and with those structures stretched to each one's own lattice, and take r²SCAN's correction for the mesh.", "definitions": "A solution energy is that of putting one guest atom in the crystal, and is positive where that costs energy. The guest comes from body-centred cubic Li. A removed host atom joins the host. A relaxation volume is by how much the defect would swell the crystal at a fixed shape (which the bulk modulus also assumes), from the cell's pressure. The strain energy is roughly what that swelling would take off the solution energy, and hasn't been taken off. A route's highest saddle includes the making of any vacancy, and so is its activation energy in equilibrium, along its easiest direction. Routes and sites that aren't listed aren't compared, and may be lower.", "known_errors": "These solution energies haven't been checked against measurements. Fast diffusers' activation energies in Ti and Zr were on average 24% off the measured ones. That misses our mark for the values. In metals, solutes' activation energies by vacancies were on average 6% off the measured ones, and their differences 74%. That misses our mark for the differences. In tests, a final mesh 1.6 times as dense moved 9 solution energies by 0.03 eV on average (0.9% of their size, and 0.06 eV at most). Cells of twice the size moved 15 solution energies by 0.05 eV on average (1.4% of their size, and 0.19 eV at most). VASP in our DFT code's place moved 9 solution energies by 0.01 eV on average (0.3% of their size, and 0.03 eV at most).", "host": {"name": "Zr", "structure": "hexagonal close-packed", "space_group": "P6_3/mmc (194)", "r²SCAN lattice constants, Å": [3.245, 3.245, 5.155], "r²SCAN bulk modulus, GPa": 95, "supercell": "96 sites, at least 12.98 Å from their images"}, "sites": {"on the Zr site": {"solution energy, eV": {"r²SCAN": 0.77, "PBEsol": 0.68, "RPBE": 0.64, "optB86b-vdW": 0.69}, "agreement": "r²SCAN, PBEsol, RPBE and optB86b-vdW put it from 0.64 to 0.77 eV, a spread of 17% of r²SCAN's value.", "in r²SCAN": {"guest's nearest atoms' distances, Å": {"Zr": [3.16, 3.17, 3.17, 3.17, 3.17, 3.17, 3.23, 3.23, 3.23, 3.23, 3.23, 3.23]}, "guest's moment, μB": 0.0, "relaxation volume, Å³": -6.1, "those distances in the perfect crystal, Å": {"Zr": [3.19, 3.19, 3.19, 3.19, 3.19, 3.19, 3.24, 3.24, 3.24, 3.24, 3.24, 3.24]}, "guest's distance from the site, Å": 0.0, "largest move of a host atom, Å": 0.07, "strain energy of the fixed cell, eV": 0.0, "atoms around the guest (x y z from it, Å)": "Zr -1.62 -0.94 -2.55; Zr 0.01 1.87 2.55; Zr 0.00 1.87 -2.55; Zr -1.62 -0.94 2.55; Zr 1.63 -0.94 -2.55; Zr 1.63 -0.94 2.55; Zr -3.23 0.03 0.00; Zr -1.58 -2.81 0.00; Zr 1.65 2.78 0.00; Zr -1.64 2.78 0.00; Zr 1.59 -2.82 0.00; Zr 3.23 0.03 0.00"}}, "added, as an interstitial": {"solution energy, eV": {"r²SCAN": 2.37, "PBEsol": 2.43, "RPBE": 2.39, "optB86b-vdW": 2.44}, "agreement": "r²SCAN, PBEsol, RPBE and optB86b-vdW put it from 2.37 to 2.44 eV, a spread of 3% of r²SCAN's value.", "in r²SCAN": {"form": "The guest lies off the sites, 1.89 Å from the nearest.", "guest's nearest atoms' distances, Å": {"Zr": [2.33, 2.33, 2.33, 2.97, 2.97, 2.98]}, "guest's moment, μB": 0.0, "relaxation volume, Å³": 13.3, "atoms around the guest (x y z from it, Å)": "Zr -1.99 1.15 0.40; Zr 1.99 1.14 0.40; Zr 0.00 -2.30 0.39; Zr 0.00 1.86 -2.32; Zr -1.61 -0.94 -2.32; Zr 1.62 -0.94 -2.32; Zr 0.00 1.86 2.83; Zr -1.61 -0.94 2.83; Zr 1.62 -0.94 2.83", "strain energy of the fixed cell, eV": 0.02}}}, "compared": {"lowest of these sites": {"r²SCAN": "Zr site", "PBEsol": "Zr site", "RPBE": "Zr site", "optB86b-vdW": "Zr site"}, "each route's highest saddle over the guest on its lowest site, eV": {"as an interstitial": {"r²SCAN": 1.78, "PBEsol": 1.81, "RPBE": 1.83, "optB86b-vdW": 1.8}, "by vacancies": {"r²SCAN": 2.83, "PBEsol": 2.66, "RPBE": 2.56, "optB86b-vdW": 2.65}}, "lowest of these routes": {"r²SCAN": "as an interstitial", "PBEsol": "as an interstitial", "RPBE": "as an interstitial", "optB86b-vdW": "as an interstitial"}}, "run_times": ["r²SCAN relaxation of the perfect supercell, in our DFT code (96 atoms): 91 s on 16 vCPUs (AMD EPYC).", "r²SCAN single points at the full cutoff, on the fine mesh with a search for lower electronic states, and on the coarse mesh, in our DFT code (96 atoms): 557 s on 16 vCPUs (AMD EPYC).", "single points in PBEsol, RPBE, optB86b-vdW, in our DFT code (96 atoms): 147 s on 8 vCPUs (AMD EPYC).", "relaxations of a reference crystal or molecule in each functional, in our DFT code, 4 runs (2 atoms): 6 to 13 s each on 8 vCPUs (AMD EPYC).", "a search for single sites' forms with the learned potential PET-MAD-S 1.6, which only proposes structures (96 atoms): 51 s on 4 vCPUs (Intel Xeon).", "r²SCAN relaxations of one site, in our DFT code (96 atoms): 123 s on 8 vCPUs (AMD EPYC).", "r²SCAN single points at the full cutoff, on the fine mesh with a search for lower electronic states, and on the coarse mesh, in our DFT code, 5 runs (96 to 97 atoms): 37 to 50 s each on one H100.", "single points in PBEsol, RPBE, optB86b-vdW, in our DFT code, 2 runs (96 to 97 atoms): 15 to 34 s each on one H100.", "a search for forms and paths with the learned potential PET-MAD-S 1.6, which only proposes structures (97 atoms): 498 s on 8 vCPUs (Intel Xeon).", "a stretch of the search for the lowest path, which is many r²SCAN relaxations and elastic bands, in our DFT code (97 atoms): 721 s on one H100."]}